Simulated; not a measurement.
{"formula": "Mg4Se3S", "space_group": "R3m", "property": "Bader charges", "method": {"name": "r²SCAN+rVV10, with Bader's analysis of the density", "program": "our DFT code", "known_error": "In our tests on over 100 crystals, our DFT code's and VASP's mean charges of an element differed by 0.01 e in the median, and by about 0.3 e at most, in perchlorates, where our DFT code's match a calculation with all the electrons."}, "notes": ["A Bader charge is not an oxidation state: in a salt it's usually smaller, and in an alloy it also counts how the atoms share the space.", "Our own script averages the atoms' charges, and gives any maximum of the density on a bond between two like atoms of a non-metal or metalloid to those atoms.", "The remaining notes are on the crystal's structure and ground state.", "The gap in r²SCAN+rVV10 is typically 20 to 30% too narrow, by our tests."], "caution": "The crystal's structure or ground state is in some doubt; see the notes after the results.", "structure": {"cell": {"a": 4.14, "c": 40.621}, "sites": [["Mg", "3a", 0, 0, 0], ["Mg", "3a", 0, 0, 0.2483], ["Mg", "3a", 0, 0, 0.4965], ["Mg", "3a", 0, 0, 0.7447], ["Se", "3a", 0, 0, 0.1851], ["Se", "3a", 0, 0, 0.4334], ["Se", "3a", 0, 0, 0.9368], ["S", "3a", 0, 0, 0.6845]], "relaxed_in": "r²SCAN+rVV10", "starting_structure": "a calculated one from the Materials Project"}, "values": {"mean_charges_e": {"Mg": 1.66, "Se": -1.65, "S": -1.68}, "mean_basin_volumes_Å3": {"Mg": 6.7, "Se": 44.5, "S": 40.9}}, "ground_state": {"method": "r²SCAN+rVV10", "program": "our DFT code", "energy_above_hull_meV_per_atom": 39, "magnetic_order": "none"}, "notes_on_the_results": {"notes": ["The remaining notes are on the crystal's structure and ground state.", "Another structure of this formula, one from Alexandria in space group Pmn2_1, lies 11 meV per atom below the crystal."]}, "run_times": {"this_property": ["Our DFT code, r²SCAN+rVV10 single point with Bader charges (8 atoms, 196 k-points): 26 s on 4 vCPUs (AMD EPYC)."]}}